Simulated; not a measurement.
{"formula": "La2U2Se9", "space_group": "Pmma", "property": "Bader charges", "method": {"name": "r²SCAN+rVV10, with Bader's analysis of the density", "program": "our DFT code", "known_error": "In our tests on over 100 crystals, our DFT code's and VASP's mean charges of an element differed by 0.01 e in the median, and by about 0.3 e at most, in perchlorates, where our DFT code's match a calculation with all the electrons."}, "notes": ["Sites are numbered by element in the order of the structure's list, and are given only where an element's atoms differ by 0.05 e or more.", "A Bader charge is not an oxidation state: in a salt it's usually smaller, and in an alloy it also counts how the atoms share the space.", "Our own script averages the atoms' charges, and gives any maximum of the density on a bond between two like atoms of a non-metal or metalloid to those atoms.", "Electrons between the atoms, as in an electride, count as an atom's unless the density has a maximum there.", "The values leave out spin–orbit coupling.", "The remaining notes are on the crystal's structure and ground state.", "A partly filled 5f shell has several states in r²SCAN, and a calculation can end in one that is up to 0.1 eV per atom above the lowest, with another gap and another ranking of the magnetic orders.", "The ground state's moments on uranium are the spins alone, without the orbital moments that spin–orbit coupling brings. The real moments on uranium, and their order, may be quite different, or they may vanish.", "r²SCAN puts the filled 5f levels of uranium too high and the empty ones too low, which can close a gap, and then makes its magnetic order unreliable.", "r²SCAN+rVV10 can give a metal moments that are too large, or that the real one lacks, and can choose the wrong order."], "caution": "The crystal's structure or ground state is in some doubt; see the notes after the results.", "values": {"mean_charges_e": {"La": 1.85, "U": 1.97, "Se": -0.85}, "charges_of_unlike_sites_e": {"Se1": -1.07, "Se2": -0.73, "Se3": -1.09, "Se4": -0.74, "Se5": -0.72}, "mean_basin_volumes_Å3": {"La": 21.4, "U": 19.3, "Se": 26.6}}, "structure": {"cell": {"a": 10.856, "b": 5.549, "c": 10.648}, "sites": [["La", "2e", 0.25, 0, 0.0707], ["La", "2e", 0.25, 0, 0.523], ["U", "4j", 0.0072, 0.5, 0.7512], ["Se", "2f", 0.25, 0.5, 0.1842], ["Se", "4g", 0, 0.2527, 0], ["Se", "4i", 0.0544, 0, 0.3089], ["Se", "4j", 0.1236, 0.5, 0.5], ["Se", "4k", 0.25, 0.2512, 0.786]], "relaxed_in": "r²SCAN+rVV10", "starting_structure": "a measured one from the Crystallography Open Database"}, "ground_state": {"method": "r²SCAN+rVV10", "program": "our DFT code", "energy_above_hull_meV_per_atom": 4, "magnetic_order": "ferromagnetic", "kind_of_order_is_decided_in_this_method": false}, "notes_on_the_results": {"notes": ["The remaining notes are on the crystal's structure and ground state.", "The magnetic order is undecided, since the runs disagree on how the lowest states rank.", "The magnetic order is in doubt, since the runs that ranked the orders may have filled the orbitals differently.", "Spin–orbit coupling takes the ground state's density of states at the Fermi level from 0.20 to 0.26 per eV per atom."]}, "run_times": {"this_property": ["Our DFT code, r²SCAN+rVV10 single point with Bader charges, with its SCF unconverged (26 atoms, 160 k-points, spin-polarised): 8.2 min on 16 vCPUs (AMD EPYC).", "Our DFT code, r²SCAN+rVV10 single point with Bader charges (26 atoms, 160 k-points, spin-polarised): 26 min on 32 vCPUs (Intel Xeon).", "Together these used 16 vCPU-hours."]}}